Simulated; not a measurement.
{"formula": "RbTl2TcBr8", "space_group": "P2/m", "property": "orbital make-up of the electronic states", "method": {"name": "r²SCAN+rVV10, with Löwdin's projections of the states", "program": "our DFT code", "known_error": "In our tests on 61 crystals, our DFT code and VASP agreed within 0.05 eV on a centre and 1 point on a share nine times in ten, but another choice of orbitals often changes a share by 10 to 60% of itself, and typically moves a centre by 0.1 eV, or by 0.3 for an early metal's d and 0.7 for a metal's p."}, "notes": ["Our DFT code projects the states on free atoms' orbitals, made orthogonal by Löwdin's method, and our own script averages over energy, so counts and shares are approximate.", "A shell's centre is the mean energy of the middle 80% of its filled states, over all its element's atoms, and its marks are the means around their 10% and 90% points. Its count includes its share of the bonds, so a formally empty shell has one too.", "Energies are from the valence-band top, and states are counted down to −12 eV, or −17 for Rb 4p, Tl 6s, Tl 6p and Br 4p. A shell may have gaps between its marks, so its centre is a mean and needn't be a level. Weight in a distant band can pull a mark far out, and the centre too.", "The shares of the highest filled and the lowest empty state are means over any states that are degenerate with them. Those within 0.3 eV can differ, since a flatter band nearby can outweigh that state.", "The rest of the states lies in shells that aren't named, such as most elements' outer s, or in no orbital, as between the atoms. Most metals' empty p shells aren't projected on, so their neighbours' counts and shares take in part of that weight.", "These states are calculated without spin–orbit coupling, which would split Br 4p, Rb 4p and Tl 6p.", "The remaining notes are on the crystal's structure and ground state.", "Without a U, the gap in r²SCAN+rVV10 of a compound with moments on an open d shell can be several times too narrow.", "r²SCAN+rVV10 can choose the wrong magnetic order, or give one to a crystal that really has none."], "caution": "The crystal's structure or ground state is in some doubt; see the notes after the results.", "values": {"filled_shells": {"Rb 4p": {"electrons_per_atom": 6.0, "centre_eV": -10.22, "lower_mark_eV": -10.3, "upper_mark_eV": -10.2}, "Tl 6s": {"electrons_per_atom": 1.8, "centre_eV": -4.21, "lower_mark_eV": -5.7, "upper_mark_eV": -0.3}, "Tl 6p": {"electrons_per_atom": 1.0, "centre_eV": null, "lower_mark_eV": null, "upper_mark_eV": -1.6}, "Tc 4d": {"electrons_per_atom": 5.4, "centre_eV": -3.32, "lower_mark_eV": -4.7, "upper_mark_eV": -1.0}, "Br 4p": {"electrons_per_atom": 5.3, "centre_eV": -2.43, "lower_mark_eV": -4.5, "upper_mark_eV": -1.1}}, "shares_within_0.3_eV_of_the_valence_band_top_percent": {"Br 4p": 62, "Tl 6s": 28, "Tc 4d": 9, "the rest": 1}, "shares_within_0.3_eV_of_the_conduction_band_bottom_percent": {"Br 4p": 62, "Tl 6s": 29, "Tc 4d": 8, "Tl 6p": 1, "the rest": 1}, "shares_of_the_highest_filled_state_percent": {"Br 4p": 66, "Tl 6s": 33, "the rest": 1}, "shares_of_the_lowest_empty_state_percent": {"Br 4p": 66, "Tl 6s": 32, "the rest": 1}}, "structure": {"cell": {"a": 6.219, "b": 9.536, "c": 7.29, "beta": 113.97}, "sites": [["Rb", "1a", 0, 0, 0], ["Tl", "2k", 0, 0.2434, 0.5], ["Tc", "1b", 0, 0.5, 0], ["Br", "2m", 0.3155, 0, 0.6957], ["Br", "2n", 0.2312, 0.5, 0.7901], ["Br", "4o", 0.2653, 0.3129, 0.2226]], "relaxed_in": "r²SCAN+rVV10", "starting_structure": "a calculated one from the Alexandria database"}, "ground_state": {"method": "r²SCAN+rVV10", "program": "our DFT code", "energy_above_hull_meV_per_atom": 103, "magnetic_order": "antiferromagnetic", "kind_of_order_is_decided_in_this_method": false}, "notes_on_the_results": {"notes": ["Part of Tl 6p lies far down, among the s bands, which pull its lower mark down to −14.9 eV, and can pull its centre too, which comes out at −5.22 eV, so neither is given as a value.", "The highest energy at which Rb 4p holds most of the states is −10.13 eV, and the next band begins 4.30 eV above that.", "The remaining notes are on the crystal's structure and ground state.", "The crystal's strongest bonds, judged by their lengths, formed layers before its relaxation, and now form a three-dimensional network.", "The magnetic order is undecided, since the lowest states are too close to rank with confidence."]}, "run_times": {"this_property": ["Our DFT code, r²SCAN+rVV10 single point with density of states (24 atoms, 60 k-points, 240-point k-mesh for the density of states, spin-polarised): 3.8 min on 16 vCPUs (Intel Xeon)."]}}